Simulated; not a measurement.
{"formula": "Rb2AgVS4", "space_group": "Fddd", "property": "an insulator's quasiparticle gap, with spin–orbit coupling", "method": {"name": "G₀W₀ with spin–orbit coupling, starting from the crystal as relaxed in r²SCAN+rVV10", "program": "dft", "run_in": "G₀W₀ with spin–orbit coupling", "as_run": ["G₀W₀ from r²SCAN, by the DFT code, on the structure that r²SCAN+rVV10 relaxed in the DFT code, with the screening's full dependence on frequency and without phonons. Each band edge is then moved as spin–orbit coupling moves it in r²SCAN."], "by_quantity": ["band gap, least direct gap: G₀W₀ from r²SCAN, plus r²SCAN's shift by spin–orbit coupling"], "in_general": "One step of many-body perturbation theory corrects the band edges, usually r²SCAN's. With elements beyond Ni, each then moves as spin–orbit coupling moves it in r²SCAN. Excitons and phonons are left out. On 23 heavy-atom crystals it missed measured gaps by 0.2 eV on average and 0.9 at worst, mostly too wide. Beyond those, CsF's was 0.8 too narrow. Copper's filled d levels make gaps about 1 eV too narrow, probably partly because our basis is incomplete. The DFT code calculates the quasiparticle levels, and r²SCAN's with and without the coupling. Our own scripts extrapolate the first in plane waves and k-points, interpolate them onto the crystal's denser bands, and add the coupling's effect.", "caveats": ["No parameter was fitted to measurement, but r²SCAN is G₀W₀'s usual start here because it came nearest to measured gaps in tests, which may have included this crystal."]}, "notes": ["G₀W₀ from r²SCAN, by the DFT code, on the structure that r²SCAN+rVV10 relaxed in the DFT code, with the screening's full dependence on frequency and without phonons. Each band edge is then moved as spin–orbit coupling moves it in r²SCAN."], "caution": "Some of these results are doubtful; see the notes after them.", "structure": {"origin_choice": 2, "cell": {"a": 5.784, "b": 13.261, "c": 22.892}, "sites": [["Rb", "16g", 0.125, 0.125, 0.4439], ["Ag", "8a", 0.125, 0.125, 0.125], ["V", "8b", 0.125, 0.125, 0.625], ["S", "32h", 0.0796, 0.2773, 0.9309]], "relaxed_in": "r²SCAN+rVV10", "starting_structure": "a measured one from the Crystallography Open Database"}, "values": {"band_gap_by_G₀W₀_plus_r²SCAN's_shift_by_spin–orbit_coupling_in_eV": 2.8, "least_direct_gap_by_G₀W₀_plus_r²SCAN's_shift_by_spin–orbit_coupling_in_eV": 2.89, "excess_of_the_least_direct_gap_over_the_band_gap_by_G₀W₀_plus_r²SCAN's_shift_by_spin–orbit_coupling_in_eV": 0.09}, "notes_on_the_results": {"notes": ["Band gap in G₀W₀, with spin–orbit coupling: 2.80 eV, indirect, from a point near k = (0.5, 0, 0) to Γ. The least direct gap is 2.89 eV, at a point near k = (0.49, 0, 0.01). Here k is in the reciprocal axes of the conventional cell. Without the coupling the band gap is 2.80 eV. The steps and the error that follow are of that gap.", "In r²SCAN without rVV10, G₀W₀'s two edge states lie 1.58 eV apart. With bare exact exchange in place of r²SCAN's exchange and correlation they would lie 10.9 eV apart, so screening takes back 8.1 eV. The quasiparticles' weights Z are 0.74 at the top and 0.70 at the bottom.", "Convergence: 15 k-points, with the screening and the empty bands cut off at 100 eV, give an unconverged 3.10 eV. Extrapolating the mesh, from 9 and 15 points, changes that by −0.03 eV. Extrapolating the basis, by runs with harder PAW files and cutoffs of up to 260 eV on a coarser mesh, and by a remainder that is fitted to higher cutoffs in small cells, changes it by −0.28 eV. An edge lies between the mesh's points, where the correction is interpolated. The numerical error is about ±0.08 eV, mostly from the basis."], "on_the_method": {"caveats": ["An edge lies between the mesh's points, where the correction is interpolated. The numerical error is about ±0.08 eV, mostly from the basis."], "uncertainty_of_the_calculation": {"band gap": "0.08 eV"}}}, "run_times": {"this_calculation": ["G₀W₀@r²SCAN quasiparticle energies with their ground state, 3 runs (16 atoms): from 23 s (3 k-points, 1,071 bands, 100 eV screening cutoff) to 44 s (9 k-points, 1,071 bands, 100 eV screening cutoff) on 4 vCPUs (AMD EPYC), summing to 1.8 min.", "G₀W₀@r²SCAN quasiparticle energies with their ground state, 2 runs (16 atoms): 21 s (15 k-points, 1,071 bands, 100 eV screening cutoff) and 44 s (3 k-points, 2,187 bands, 165 eV screening cutoff) on 16 vCPUs.", "G₀W₀@r²SCAN quasiparticle energies with their ground state (16 atoms, 3 k-points, 4,253 bands, 260 eV screening cutoff): 84 s on 60 vCPUs (AMD EPYC).", "r²SCAN+rVV10 single point with band energies, 2 runs (16 atoms, 20 k-points): 8 s (bands at 2 k-points) and 13 s (bands at 5 k-points) on 4 vCPUs (AMD EPYC).", "r²SCAN single point, 2 runs (16 atoms): 10 s (20 k-points) and 21 s (120 k-points) on 4 vCPUs (AMD EPYC).", "r²SCAN single point with band energies, 2 runs (16 atoms, 20 k-points): 20 s (bands at 30 k-points) and 21 s (bands at 43 k-points) on 16 vCPUs (Intel Xeon).", "r²SCAN single point with band energies, 2 runs (16 atoms, 20 k-points): 11 s (bands at 1 k-point) and 16 s (bands at 16 k-points) on 4 vCPUs (AMD EPYC).", "r²SCAN+SOC single point with band energies (16 atoms, 20 k-points, with a search for the band edges over many further k-points): 46 s on 16 vCPUs (Intel Xeon).", "Together these used 2.3 vCPU-hours."]}}